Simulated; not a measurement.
{"formula": "TiOsP", "space_group": "P-62m", "property": "relaxed structure and formation energy", "method": {"name": "r²SCAN", "program": "our DFT code", "known_error": "On compounds other than oxides and halides in our tests, it missed measured formation enthalpies by 0.06 eV per atom and volumes by 1.6% on average. Its competing phases and elements may have used any of our builds. Put on one zero, their energies agreed within 0.13 meV per atom in nine of ten, but about one magnetic run in fifty ended in another state."}, "notes": ["A learned potential took the relaxation's first steps, and DFT finished it. No distortion of lower symmetry was looked for, except any that an order of spins or orbitals brings, so the crystal may be unstable against one.", "The values with spin–orbit coupling rest on a further run, with no atom moved. All the others leave it out. In our tests on six compounds, our DFT code and VASP differed by 0.01 eV per atom on average in the coupling's effect on the formation energy.", "The hull is built from a list of measured and predicted phases of these elements, in the same method. Most of those were relaxed by a learned potential and then loosely by DFT, which in a few left the potential's cell as it was.", "In our tests the cohesive energies of 22 transition metals missed by 0.4 eV per atom on average, and a compound carries its elements' errors in proportion.", "The states at the Fermi level are averaged over about 0.1 eV.", "A label such as P1 counts that element's sites, in the structure's order.", "The formation energy is relative to ω-Ti (lower in r²SCAN than its usual form), hcp Os and black P (measured enthalpies usually start from red P or else from white P, which lies higher).", "A real form can lie above another if it is made at high pressure or temperature. DFT can also misrank two forms, as r²SCAN puts rutile above anatase, and hcp Co above bcc."], "structure": {"cell": {"a": 6.231, "c": 3.702}, "sites": [["Ti", "3f", 0.417, 0, 0], ["Os", "3g", 0.7473, 0, 0.5], ["P", "1a", 0, 0, 0], ["P", "2d", "1/3", "2/3", 0.5]], "relaxed_in": "r²SCAN", "before_relaxation": {"source": "a calculated one from the Materials Project", "space_group": "P-62m", "cell": {"a": 6.232, "c": 3.709}, "sites": [["Ti", "3f", 0.417, 0, 0], ["Os", "3g", 0.7467, 0, 0.5], ["P", "1a", 0, 0, 0], ["P", "2d", "1/3", "2/3", 0.5]]}}, "values": {"formation_energy_eV_per_atom": -0.914, "energy_above_hull_meV_per_atom": 19, "cohesive_energy_eV_per_atom": 6.31, "band_gap_eV": 0.0, "states_at_fermi_level_per_eV_per_atom": 0.8, "unenhanced_sommerfeld_coefficient_mJ_per_K2_per_mol_of_atoms": 1.89, "density_g_per_cm3": 10.77, "volume_Å3_per_atom": 13.83, "magnetic_order": "none", "formation_energy_with_spin_orbit_eV_per_atom": -0.901, "band_gap_with_spin_orbit_eV": 0.0, "states_at_fermi_level_with_spin_orbit_per_eV_per_atom": 0.7, "dimensions_of_bonding": 3, "is_polar": false, "nearest_neighbours_Å": {"Os–P": 2.37, "Ti–P": 2.6}, "neighbours": {"Ti": "5 P (1 at 2.60 and 4 at 2.63 Å), 6 Os (2 at 2.77 and 4 at 2.93 Å) and 4 Ti at 3.24 Å", "Os": "4 P (2 at 2.37 and 2 at 2.43 Å), 2 Os at 2.73 Å and 6 Ti (2 at 2.77 and 4 at 2.93 Å) [OsP₄ tetrahedron, angles 99 to 115°]", "P1": "6 Os at 2.43 Å and 3 Ti at 2.60 Å [POs₆Ti₃ tricapped trigonal prism]", "P2": "3 Os at 2.37 Å and 6 Ti at 2.63 Å [POs₃Ti₆ tricapped trigonal prism]"}, "lowest_mixture_of_other_formulas": [{"formula": "TiP", "space_group": "P6_3/mmc", "share_of_atoms": 0.667, "formation_energy_eV_per_atom": -1.314, "structure_is_from": "the Materials Project"}, {"formula": "Os", "share_of_atoms": 0.333}], "energy_above_that_mixture_meV_per_atom": -38}, "measured": ["Measured: band gap 0 eV (C22 (Fe2P type), a metal, no gap)."], "notes_on_the_results": {"notes": ["Through its 5 P, Ti shares edges with 6 Ti and 6 Os, and corners with 10 Ti (Ti–P–Ti 120 to 138°) and 6 Os. Through its 4 P, Os shares edges with 6 Ti and 2 Os, and corners with 6 Ti and 10 Os (Os–P–Os 99 to 142°).", "The crystal lies 19 meV per atom above another structure of this formula, one built by analogy with a form of TiFeP, in space group Pnma. That structure has a formation energy of −0.933 eV per atom and 13.9 Å³ per atom, and is listed with 12 atoms in its primitive cell. On its own mesh of k-points, that structure's gap is zero in r²SCAN.", "The relaxed crystal is itself among the listed phases, one from the Materials Project, and the Materials Project or the COD lists a sample in its space group.", "No lower state came from starting with parallel or opposed spins."]}, "run_times": {"relaxation_and_ground_state": ["Our DFT code, r²SCAN single point, 11 runs: from 12 s (9 atoms, 360 k-points, light settings) to 48 s (18 atoms, 180 k-points, spin-polarised, light settings) on 4 vCPUs (AMD EPYC), summing to 4.8 min.", "Our DFT code, r²SCAN single point, 5 runs (18 atoms, 180 k-points, spin-polarised, light settings): 12 to 23 s each on 16 vCPUs (AMD EPYC), summing to 92 s.", "Our DFT code, r²SCAN relaxation (9 atoms, 360 k-points, 6 steps): 38 s on 4 vCPUs (AMD EPYC).", "Our DFT code, r²SCAN single point with band energies (9 atoms, 539 k-points, bands at 180 k-points): 9 s on 16 vCPUs (AMD EPYC).", "Our DFT code, r²SCAN single point with density of states (9 atoms, 200 k-points, 1,600-point k-mesh for the density of states): 17 s on 4 vCPUs (AMD EPYC).", "Our DFT code, r²SCAN+SOC single point with density of states (9 atoms, 200 k-points, 1,600-point k-mesh for the density of states): 22 s on 16 vCPUs (AMD EPYC).", "Together these used 56 vCPU-minutes."]}}